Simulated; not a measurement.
{"formula": "Sr2Pd6ZnB", "space_group": "R-3m", "property": "optical response and colour of a metal", "method": {"name": "r²SCAN", "program": "dft", "known_error": "In our tests on 21 metals, its reflectance near 633 nm missed the measured one by 4 percentage points in the median, but by 19 to 28 in copper, TiN and AuAl₂, and in an earlier test by 38 in VN."}, "notes": ["The spectrum is that of independent particles, without local fields or spin–orbit coupling. The free electrons' damping isn't calculated, but taken as 0.1 eV. The transitions between bands are smeared by 0.1 eV, and their lifetimes, which would smooth peaks and dips, are left out.", "A reflectance is a flat surface's at normal incidence, and the colour is that of its mirror reflection in daylight. They and ε are means over polarisations. The film is free-standing and has that mean ε, and the sunlight is AM1.5G. The sphere is far smaller than the wavelength, and a value for a range is a mean over photon energy. The dip is the lowest clear local minimum from 390 to 750 nm, and its place is only rough.", "The lowest plasmon is taken as the first energy at which ε₁ rises through zero with an ε₂ under 2, or under 5 if that zero is sharp."], "structure": {"cell": {"a": 5.835, "c": 18.835}, "sites": [["Sr", "6c", 0, 0, 0.2789], ["Pd", "18h", 0.1593, 0.8407, 0.1068], ["Zn", "3a", 0, 0, 0], ["B", "3b", 0, 0, 0.5]], "relaxed_in": "r²SCAN", "starting_structure": "a calculated one from the Alexandria database"}, "values": {"unscreened_plasma_energy_of_free_electrons_eV": 3.54, "least_unscreened_plasma_energy_over_polarisations_eV": 3.42, "polarisation_of_plasmon_and_onset": "none, as they are those of the mean ε", "lowest_plasmon_eV": null, "interband_onset_eV": null, "reflectance_percent": {"450 nm": 51, "550 nm": 56, "633 nm": 56, "650 nm": 56}, "permittivity_at_633_nm": {"ε1": -0.71, "ε2": 24}, "dip_in_reflectance": {"wavelength_nm": 460, "reflectance_percent": 50}, "interband_ε2": {"0.5 eV": 17, "0.75 eV": 14, "1 eV": 23, "1.25 eV": 22, "1.5 eV": 23, "2 eV": 23, "3 eV": 11, "5 eV": 3.8}, "plasmonic_quality_−ε1/ε2_at_633_nm": 0.03, "colour_CIELAB": {"L*": 79, "a*": -1, "b*": 4, "C*": 4}, "sunlight_absorbed_by_an_opaque_piece_percent": 45, "daylight_through_a_10_nm_film_percent": 25, "width_of_hyperbolic_range_eV": 0.0, "absorption_of_a_small_sphere_in_water_um2_per_um3": {"400 to 700 nm": 18, "700 to 1350 nm": 5.2}, "mean_interband_ε2_from_800_to_2500_nm": 19}, "ground_state": {"method": "r²SCAN", "program": "dft", "energy_above_hull_meV_per_atom": 33, "magnetic_order": "none"}, "notes_on_the_results": {"notes": ["The free electrons' plasma energy is 3.54 eV (3.4 across c and 3.8 along c). The mean ε₁ first rises through zero at 0.73 eV, but with an ε₂ of 16 that is too damped to count as a plasmon. The mean ε has no plasmon up to 24 eV.", "Up to 8 eV, the mean ε₂ of the transitions between bands has a local peak of 24 at 1.9 eV. It is already over 1 at 0.3 eV, the lowest energy that is looked at, so no onset is given.", "At 633 nm, by axis, ε is −0.26 + 29i across c and −1.6 + 12i along c. Depending on the polarisation, it reflects 60% across c and 49% along c, a contrast of 11 points.", "The absorption of a small sphere of it in water has no strong, clear peak between 0.5 and 5 eV, but rises to 75 μm² per μm³ by 5 eV. The sphere's plasmon needs ε₁ near −3.5 and a small ε₂.", "From 0.70 eV to 1.95 eV, ε₁ is negative for one polarisation and positive for another, and that is the widest of several such stretches. But to count as hyperbolic it has to be larger in size than ε₂ in both, and no such range is 0.05 eV wide. Within that stretch it comes nearest at 1.52 eV, where ε is 11 + 25i across c and −6.4 + 18i along c."]}, "run_times": {"this_property": ["r²SCAN single point with independent-particle optics (10 atoms, 432 k-points, 168 bands, k·p interpolation between the k-points): 1.9 min on 4 vCPUs (AMD EPYC)."]}}